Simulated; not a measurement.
{"formula": "Sr3Pd2Sb4", "space_group": "C2/m", "property": "optical response and colour of a metal", "method": {"name": "r²SCAN+rVV10", "program": "dft", "known_error": "In our tests on 21 metals, its reflectance near 633 nm missed the measured one by 4 percentage points in the median, but by 19 to 28 in copper, TiN and AuAl₂, and in an earlier test by 38 in VN."}, "notes": ["The spectrum is that of independent particles, without local fields or spin–orbit coupling. The free electrons' damping isn't calculated, but taken as 0.1 eV. The transitions between bands are smeared by 0.1 eV, and their lifetimes, which would smooth peaks and dips, are left out.", "A reflectance is a flat surface's at normal incidence, and the colour is that of its mirror reflection in daylight. They and ε are means over polarisations. The film is free-standing and has that mean ε, and the sunlight is AM1.5G. The sphere is far smaller than the wavelength, and a value for a range is a mean over photon energy.", "The lowest plasmon is taken as the first energy at which ε₁ rises through zero with an ε₂ under 2, or under 5 if that zero is sharp. The strongest peak of energy loss can lie far higher. Over 8 eV ε₁ often grazes zero, so the plasmon can be many eV wide, and another zero could have counted. Its energy hasn't been tested against measurement."], "structure": {"cell": {"a": 11.882, "b": 4.703, "c": 8.979, "beta": 103.36}, "sites": [["Sr", "2a", 0, 0, 0], ["Sr", "4i", 0.3813, 0, 0.3036], ["Pd", "4i", 0.296, 0, 0.6073], ["Sb", "4i", 0.0901, 0, 0.3938], ["Sb", "4i", 0.2909, 0, 0.912]], "relaxed_in": "r²SCAN+rVV10", "starting_structure": "a calculated one from the Alexandria database"}, "values": {"unscreened_plasma_energy_of_free_electrons_eV": 2.88, "least_unscreened_plasma_energy_over_polarisations_eV": 2.01, "polarisation_of_plasmon_and_onset": "in the direction in which the crystal conducts best", "lowest_plasmon_eV": 12.94, "interband_onset_eV": null, "reflectance_percent": {"450 nm": 42, "550 nm": 41, "633 nm": 46, "650 nm": 47}, "permittivity_at_633_nm": {"ε1": -1.5, "ε2": 13}, "interband_ε2": {"0.5 eV": 22, "0.75 eV": 18, "1 eV": 20, "1.25 eV": 19, "1.5 eV": 17, "2 eV": 11, "3 eV": 9.8, "5 eV": 7.7}, "plasmonic_quality_−ε1/ε2_at_633_nm": 0.12, "colour_CIELAB": {"L*": 71, "a*": 2, "b*": 0, "C*": 2}, "sunlight_absorbed_by_an_opaque_piece_percent": 53, "daylight_through_a_10_nm_film_percent": 38, "width_of_hyperbolic_range_eV": 0.0, "absorption_of_a_small_sphere_in_water_um2_per_um3": {"400 to 700 nm": 18, "700 to 1350 nm": 6.3}, "mean_interband_ε2_from_800_to_2500_nm": 19}, "ground_state": {"method": "r²SCAN+rVV10", "program": "dft", "energy_above_hull_meV_per_atom": 56, "magnetic_order": "none"}, "notes_on_the_results": {"notes": ["The free electrons' plasma energy is 2.88 eV (3.4 at 36° from c, 3.1 along b and 2.0 at 50° from a). The plasmon is given for light polarised in the direction in which the crystal conducts best. That polarisation's ε₁ first rises through zero at 0.82 eV, but with an ε₂ of 19 that is too damped to count as a plasmon. The lowest zero that is sharp, or has little loss, is the plasmon at 12.94 eV.", "For light polarised in the direction in which the crystal conducts best, the ε₂ of the transitions between bands is already over 1 at 0.3 eV, the lowest energy that is looked at, so no onset is given. A clear window, in which it stays under 1 just above the plasmon, is looked for only where the plasmon lies under 5 eV.", "At 633 nm, by axis, ε is −11 + 21i at 26° from c, 0.07 + 8.7i along b and 5.8 + 7.9i at 40° from a. Depending on the polarisation, the reflectance runs from 32 to 66%, a contrast of 34 points.", "The absorption of a small sphere of it in water has no strong, clear peak between 0.5 and 5 eV, but rises to 61 μm² per μm³ by 5 eV. The sphere's plasmon needs ε₁ near −3.5 and a small ε₂.", "From 1.18 eV to 5.34 eV, ε₁ is negative for one polarisation and positive for another, and that is the widest of several such stretches. But to count as hyperbolic it has to be larger in size than ε₂ in both, and no such range is 0.05 eV wide. Within that stretch it comes nearest at 2.00 eV, where ε is −9.6 + 18i at 26° from c and 6.1 + 7.7i at 39° from a.", "The remaining notes are on the crystal's structure and ground state.", "Another structure of this formula, one from Alexandria in space group C2/m too but with its atoms arranged differently, lies 20 meV per atom below the crystal."]}, "run_times": {"this_property": ["r²SCAN+rVV10 single point with independent-particle optics (9 atoms, 240 k-points, 156 bands, k·p interpolation between the k-points): 56 s on 16 vCPUs (Intel Xeon)."]}}